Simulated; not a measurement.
{"material": "amorphous Ti₇₈Hf₁₆Zr₆ oxide", "family": "optical oxide films and glasses", "design": {"base": "Ti", "second": "Hf", "second_percent": 16, "third": "Zr", "third_percent": 6, "fourth": null, "fourth_percent": 0}, "nominal_atomic_percent": {"Hf": 5.33, "O": 66.67, "Ti": 26.0, "Zr": 2.0}, "method": "One cell of this glass, which learned potentials quenched from the melt and DFT then relaxed. One cell's values scatter about the glass's. Springs kept the hot anions from pairing. So fast a quench leaves more disorder than a real glass has, and the composition may really crystallise or unmix. VASP then calculated the cells in r²SCAN+rVV10 at one k-point, without spin. A cell counts as relaxed if no force is over 0.15 eV/Å. A learned potential proposes how the ions follow a strain or a field, and directions in which it slides are pinned. That can leave one cell's modulus a fifth too high. The moduli are Voigt's averages, an upper bound. Neighbours are counted within 1.32 times the cation's usual distance to its three nearest anions, and their means are over the cations. The mean bond length averages each kind of bond's median. The formation energy is from the elements' crystals and molecules, whose runs had their own cutoff and k-meshes, with no correction. The electrons' responses are plain r²SCAN's. The spectrum is of independent electrons on a finer mesh, with the empty bands raised by HSE06's shift. Tauc's line is fitted where α is 30,000 to 200,000 per cm, and no gap is given where it ends well below the cells' lowest transitions. The index is at 633 nm, from ε∞ in a finite field, with that spectrum's dispersion.", "check_against_measurements": {"summary": "Against measurements on dense films and bulk glasses of oxides and oxynitrides, this method's mean error, and its root-mean-square error in a change, were: density 1% low and 5% (45 cases); Young's modulus 18% low and 21% (29 cases); index 1% high and 3% (34 cases); dielectric constant κ 3% low and 37% (76 cases); Tauc gap 13% low and 23% (31 cases, and 1 with no value). Over amorphous materials of all sorts, they were 1% high and 2% for 50 bond lengths, and 1% high and 13% for 53 coordination numbers. No formation energy or thermal conductivity was compared.", "properties": {"density": {"bar": "met", "least_change_taken_as_resolved": "12%"}, "Young's modulus": {"bar": "missed, with an error in a change of 21% (23% among films), against a bar of 11% and 64% for predicting no change", "least_change_taken_as_resolved": "26%"}, "refractive index": {"bar": "missed, with an error in a change of 4.1% among films, against a bar of 3.5% and 19% for predicting no change", "least_change_taken_as_resolved": "7%"}, "dielectric constant κ": {"bar": "missed, with an error in a change of 37% (45% among films), against a bar of 15% and 90% for predicting no change", "least_change_taken_as_resolved": "57%"}, "Tauc gap": {"bar": "missed, with an error in a change of 23%, against a bar of 9% and 39% for predicting no change", "least_change_taken_as_resolved": "26%"}, "mean bond length": {"bar": "missed, with an error in a change of 2.7% among films, against a bar of 2% and 22% for predicting no change", "least_change_taken_as_resolved": "4%"}, "mean coordination number": {"bar": "missed, with an error in a change of 13% (15% among films), against a bar of 10% and 69% for predicting no change", "least_change_taken_as_resolved": "17%"}}}, "atoms_in_the_cell": {"Hf": 5, "O": 66, "Ti": 26, "Zr": 2}, "density_g_per_cm3": 4.941, "youngs_modulus_gpa": 123.75, "mean_coordination": 5.879, "mean_bond_length_angstrom": 1.975, "formation_energy_ev_per_atom": -3.382, "static_dielectric_constant": 30.145, "refractive_index": 2.357, "tauc_gap_ev": 3.98, "bulk_modulus_gpa": 80.92, "shear_modulus_gpa": 49.694, "electronic_dielectric_constant": 5.248, "hse06_gap_between_levels_at_gamma_ev": 4.014, "failures": [], "structure_from_the_learned_potential": {"cubic_cell_side_angstrom": 10.439, "positions_angstrom": {"Hf": [[5.022, 5.547, 4.409], [0.428, 10.014, 5.721], [1.37, 1.48, 0.437], [4.07, 6.832, 9.075], [3.01, 7.077, 2.374]], "O": [[8.793, 0.422, 2.293], [2.322, 0.049, 9.444], [4.109, 0.324, 7.175], [8.625, 8.878, 4.119], [7.991, 2.465, 3.646], [10.317, 8.278, 9.118], [9.142, 5.808, 9.692], [2.277, 7.586, 9.263], [1.258, 0.97, 7.054], [3.464, 7.084, 7.028], [3.623, 5.872, 0.563], [9.527, 1.291, 5.24], [8.055, 4.107, 5.762], [2.364, 3.244, 1.237], [0.063, 3.412, 7.419], [5.015, 9.494, 0.528], [4.998, 6.606, 2.567], [10.394, 8.077, 6.154], [2.875, 0.736, 1.772], [10.397, 2.376, 1.68], [3.828, 4.866, 8.529], [0.709, 7.002, 0.821], [1.203, 7.956, 3.308], [1.905, 4.787, 5.853], [3.358, 6.698, 4.452], [5.727, 2.39, 6.156], [6.369, 9.355, 2.934], [7.672, 7.965, 8.872], [1.547, 4.877, 9.666], [2.581, 8.565, 1.077], [0.706, 0.178, 3.76], [5.882, 6.842, 10.262], [8.27, 2.137, 7.402], [7.412, 5.407, 0.966], [4.965, 8.562, 8.384], [6.593, 0.624, 9.252], [5.383, 1.293, 3.508], [7.516, 8.945, 0.549], [1.719, 5.538, 2.745], [5.047, 9.245, 5.359], [5.322, 5.045, 6.349], [2.253, 9.051, 5.946], [0.92, 6.061, 7.61], [8.836, 7.43, 1.858], [8.68, 6.2, 7.06], [7.562, 8.572, 6.548], [4.425, 2.35, 9.075], [9.923, 4.833, 1.92], [6.584, 3.79, 8.574], [9.857, 6.079, 4.327], [3.257, 1.351, 4.909], [3.641, 9.167, 3.111], [7.47, 2.829, 0.959], [0.969, 2.957, 3.966], [5.985, 4.294, 2.937], [3.755, 3.945, 4.129], [0.653, 10.048, 1.115], [5.519, 1.466, 1.158], [3.096, 2.977, 6.957], [6.804, 6.723, 4.686], [10.275, 1.003, 9.567], [6.982, 0.399, 5.333], [9.217, 3.328, 9.563], [2.018, 2.621, 9.234], [5.04, 3.868, 0.46], [9.505, 10.14, 7.311]], "Ti": [[2.845, 1.289, 8.075], [0.569, 6.411, 9.548], [9.071, 8.298, 7.587], [6.986, 8.872, 4.935], [8.771, 4.116, 0.634], [7.798, 1.997, 5.598], [9.974, 1.469, 7.947], [1.067, 3.887, 2.407], [3.955, 8.886, 6.725], [1.377, 8.994, 10.143], [10.393, 6.704, 2.603], [6.075, 2.207, 10.011], [6.233, 9.329, 9.62], [7.862, 7.101, 0.076], [9.747, 1.512, 3.321], [2.565, 3.088, 5.038], [4.952, 0.885, 5.346], [5.068, 3.689, 7.43], [3.308, 3.915, 10.162], [4.783, 10.314, 2.128], [5.54, 5.492, 1.202], [8.091, 9.203, 2.346], [1.934, 9.785, 2.551], [6.441, 2.568, 2.576], [1.627, 4.293, 7.698], [8.342, 5.864, 5.302]], "Zr": [[8.526, 4.258, 7.877], [1.725, 6.87, 5.825]]}}, "structure_relaxed_by_dft": {"cubic_cell_side_angstrom": 10.429, "positions_angstrom": {"Hf": [[5.016, 5.538, 4.403], [0.441, 10.023, 5.724], [1.36, 1.484, 0.441], [4.061, 6.82, 9.055], [3.019, 7.08, 2.363]], "O": [[8.786, 0.423, 2.283], [2.324, 0.061, 9.457], [4.111, 0.315, 7.166], [8.608, 8.848, 4.102], [7.982, 2.45, 3.649], [10.31, 8.267, 9.102], [9.13, 5.802, 9.674], [2.279, 7.588, 9.27], [1.266, 0.975, 7.063], [3.452, 7.072, 7.021], [3.626, 5.866, 0.555], [9.52, 1.294, 5.253], [8.05, 4.096, 5.753], [2.356, 3.248, 1.241], [0.071, 3.418, 7.419], [5.01, 9.48, 0.521], [5.003, 6.595, 2.56], [10.377, 8.086, 6.143], [2.876, 0.751, 1.783], [10.378, 2.388, 1.681], [3.802, 4.848, 8.521], [0.709, 7.018, 0.818], [1.21, 7.948, 3.322], [1.907, 4.777, 5.849], [3.356, 6.684, 4.444], [5.726, 2.381, 6.157], [6.365, 9.358, 2.924], [7.667, 7.98, 8.864], [1.547, 4.881, 9.666], [2.569, 8.576, 1.084], [0.69, 0.177, 3.761], [5.878, 6.802, 10.222], [8.264, 2.144, 7.403], [7.418, 5.407, 0.982], [4.955, 8.549, 8.374], [6.589, 0.62, 9.233], [5.359, 1.301, 3.506], [7.481, 8.913, 0.556], [1.722, 5.546, 2.732], [5.03, 9.234, 5.338], [5.31, 5.041, 6.345], [2.253, 9.042, 5.935], [0.923, 6.063, 7.601], [8.837, 7.426, 1.847], [8.66, 6.203, 7.043], [7.548, 8.566, 6.527], [4.425, 2.341, 9.07], [9.925, 4.839, 1.928], [6.576, 3.784, 8.564], [9.872, 6.083, 4.336], [3.24, 1.341, 4.908], [3.646, 9.143, 3.103], [7.463, 2.829, 0.957], [0.96, 2.947, 3.974], [5.994, 4.291, 2.944], [3.743, 3.934, 4.103], [0.653, 10.048, 1.128], [5.544, 1.446, 1.154], [3.102, 2.969, 6.956], [6.793, 6.714, 4.688], [10.268, 0.986, 9.565], [6.965, 0.394, 5.316], [9.213, 3.319, 9.559], [2.025, 2.634, 9.232], [5.041, 3.846, 0.478], [9.494, 10.14, 7.309]], "Ti": [[2.858, 1.274, 8.092], [0.574, 6.404, 9.527], [9.045, 8.301, 7.553], [6.962, 8.867, 4.906], [8.776, 4.107, 0.646], [7.791, 2.0, 5.603], [9.965, 1.472, 7.947], [1.071, 3.891, 2.423], [3.945, 8.859, 6.711], [1.342, 8.983, 10.139], [10.39, 6.709, 2.603], [6.081, 2.207, 9.995], [6.228, 9.316, 9.593], [7.853, 7.089, 0.071], [9.734, 1.515, 3.327], [2.564, 3.08, 5.035], [4.944, 0.875, 5.347], [5.049, 3.676, 7.418], [3.306, 3.914, 10.172], [4.786, 10.305, 2.124], [5.542, 5.48, 1.197], [8.093, 9.198, 2.334], [1.948, 9.785, 2.557], [6.425, 2.56, 2.571], [1.641, 4.284, 7.694], [8.334, 5.849, 5.29]], "Zr": [[8.523, 4.266, 7.884], [1.701, 6.86, 5.789]]}}, "run_times": ["melt and quench on the learned potential PET-MAD-S 1.6 (with VASP's single points, to correct its pressure), 6 runs (99 to 102 atoms): 6,314 to 12,622 s each on 4 vCPUs (AMD EPYC).", "r²SCAN+rVV10 relaxation in VASP, 6 runs (99 to 102 atoms): 418 to 2,567 s each on 16 vCPUs (AMD EPYC, Intel Xeon).", "r²SCAN response to a field in VASP, 4 runs (99 to 102 atoms): 924 to 2,226 s each on 16 vCPUs (AMD EPYC, Intel Xeon).", "r²SCAN+rVV10 force constants in VASP, 4 runs (99 to 102 atoms): 579 to 912 s each on 16 vCPUs (AMD EPYC, Intel Xeon).", "r²SCAN+rVV10 elastic constants in VASP, 6 runs (99 to 102 atoms): 1,391 to 4,334 s each on 16 vCPUs (AMD EPYC, Intel Xeon).", "HSE06 levels in VASP, 4 runs (99 to 102 atoms): 203 to 434 s each on 16 vCPUs (AMD EPYC, Intel Xeon).", "r²SCAN optical spectrum in VASP, 4 runs (99 to 102 atoms): 825 to 1,357 s each on 16 vCPUs (AMD EPYC, Intel Xeon)."]}